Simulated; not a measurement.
{"formula": "SrYPuO6", "space_group": "P-31c", "property": "electric field gradients and quadrupole couplings", "method": {"name": "r²SCAN+U (U = 1 eV on Pu)", "program": "dft", "known_error": "In our tests on 74 crystals, none a known magnet or with a U, 83 quadrupole couplings lay typically 10% from the measured ones, but small ones can be far off, and in four salts with nearly degenerate d orbitals Fe's Mössbauer splittings were mostly 1.6 to 3 times too large."}, "notes": ["The gradients are for atoms at rest. Vzz is the tensor's principal value of largest size. A coupling is the size of eQVzz/h, for the isotope's tabulated quadrupole moment Q (Stone, IAEA, INDC(NDS)-0833, 2021).", "Spin–orbit coupling is left out, which can move the gradients at and beside Pu. In our tests it moved some heavy elements' by next to nothing, and Bi's in Bi₂Se₃ by over half.", "The gradients are those of the magnetic state, whose order, uneven filling of the orbitals or slight distortion can give a site a gradient or an asymmetry that the structure's symmetry forbids. Where it makes a site's atoms differ, the largest is given. An NQR line leaves out the hyperfine field of that order, which would split it.", "The remaining notes are on the crystal's structure and ground state.", "With spin–orbit coupling a gap in r²SCAN+U is usually too narrow, so it needn't be nearer the real one than the gap without.", "r²SCAN+U can choose the wrong magnetic order, or give one to a crystal that really has none."], "caution": "The crystal's structure or ground state is in some doubt; see the notes after the results.", "structure": {"cell": {"a": 5.771, "c": 10.028}, "sites": [["Sr", "2b", 0, 0, 0], ["Y", "2c", "1/3", "2/3", 0.25], ["Pu", "2d", "2/3", "1/3", 0.25], ["O", "12i", 0.0335, 0.3832, 0.6423]], "relaxed_in": "r²SCAN+U (U = 1 eV on Pu)", "starting_structure": "a calculated one from the Alexandria database"}, "values": {"sites": {"Sr": {"Vzz_1e21_V_per_m2": 1.18, "asymmetry": 0.0, "isotope": "87Sr", "quadrupole_coupling_size_MHz": 8.72, "highest_NQR_line_MHz": 1.45}, "Y": {"Vzz_1e21_V_per_m2": 8.53, "asymmetry": 0.0}, "Pu": {"Vzz_1e21_V_per_m2": null}, "O": {"Vzz_1e21_V_per_m2": 4.97, "asymmetry": 0.02, "Vzz_axis": "towards a neighbouring Pu", "isotope": "17O", "quadrupole_coupling_size_MHz": 3.08, "highest_NQR_line_MHz": 0.923}}}, "ground_state": {"method": "r²SCAN+U", "program": "dft", "energy_above_hull_meV_per_atom": 89, "magnetic_order": "ferromagnetic", "kind_of_order_is_decided_in_this_method": false}, "notes_on_the_results": {"notes": ["In 10²¹ V/m², Vzz comes out as +22.7 (asymmetry 0.00) at Pu. That isn't given as a value, since the f shell may be partly filled, and this calculation can't be relied on for which of its orbitals are filled.", "Among the atoms of O, Vzz lies along 6 different directions.", "By Löwdin's projections, O's p orbital along the axis of Vzz holds 1.49 electrons, and the two across it 1.63 each on average. These counts move charge from anions to cations, so they compare only between sites with like neighbours, and to about 0.03 electron. In our tests an imbalance of under 0.2 electron followed the gradient poorly.", "The remaining notes are on the crystal's structure and ground state.", "The ground state's moments on plutonium are the spins alone, without the orbital moments that spin–orbit coupling brings. The real moments on plutonium, and their order, may be quite different, or they may vanish.", "The magnetic order is undecided, since the lowest states are too close to rank with confidence.", "The gap depends on the order: in r²SCAN+U and on the same k-points, another state, with opposed spins and no net moment, has a gap that is 0.08 eV wider.", "The electrons with a U may settle in several states, and this is the lowest that a search found in this cell."]}, "run_times": {"this_property": ["r²SCAN+U single point with electric field gradients (18 atoms, 196 k-points, spin-polarised): 38 s on 16 vCPUs (Intel Xeon).", "r²SCAN+U single point (18 atoms, 196 k-points, spin-polarised): 23 s on 16 vCPUs (AMD EPYC).", "Together these used 16 vCPU-minutes."]}}